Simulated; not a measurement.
{"formula": "Sr2BN2F", "space_group": "Pnma", "property": "point defect", "of": {"defect": "Sr vacancy", "site": ["Sr", "4c", 0.1767, 0.25, 0.5201]}, "method": {"name": "r²SCAN supercell at one k-point, searched from several starting structures in PBEsol, corrected for its size, and set against HSE06's band edges", "program": "VASP 6.6.1, with our DFT code for the band edges and the permittivity, and pydefect 0.10.1 for the correction", "known_error": "This sort of defect wasn't checked systematically, but donors' levels deeper than 0.1 eV were 0.4 eV from measured ones on average, and anion vacancies' 0.6 eV, and localised holes were up to 0.8 eV too deep; formation energies were 0.5 eV off for Schottky and Frenkel pairs, nearly all in halides, and a like calculation of neutral oxygen vacancies was 0.8 eV off."}, "notes": ["At a charge of 0 or above, the vacancy's holes can bond the anions around it in many ways. So further starting structures brought those anions together, or moved one towards the empty site. The most promising new structures, if any, were also relaxed in r²SCAN, and count where it finds them clearly lower. A still lower one isn't ruled out.", "The remaining notes are on the crystal's structure and ground state.", "The gap in r²SCAN is typically 20 to 30% too narrow, by our tests."], "caution": "Some of these results are doubtful; see the notes after them.", "structure": {"cell": {"a": 9.865, "b": 3.908, "c": 10.197}, "sites": [["Sr", "4c", 0.0262, 0.25, 0.1616], ["Sr", "4c", 0.1767, 0.25, 0.5201], ["B", "4c", 0.2289, 0.25, 0.8276], ["N", "4c", 0.1472, 0.25, 0.9337], ["N", "4c", 0.3173, 0.25, 0.7293], ["F", "4c", 0.4538, 0.25, 0.1005]], "relaxed_in": "r²SCAN", "starting_structure": "a measured one from the Crystallography Open Database"}, "values": {"host_band_gap_eV": 3.74, "stable_charges": [0, -1, -2], "further_charges_may_be_stable": true, "transition_levels": [{"charges": "0/-1", "above_valence_band_eV": null, "below_conduction_band_eV": null}, {"charges": "-1/-2", "above_valence_band_eV": 1.26, "below_conduction_band_eV": 2.48, "kind": "hole localised at the defect"}], "formation_energy_with_fermi_level_at_valence_band_top_eV": {"+2": 5.52, "0": null, "-1": 5.7, "-2": 6.96}, "formation_energy_with_fermi_level_in_mid_gap_eV": 3.22, "growth_for_these_energies": {"favours_the_defect": "most", "chemical_potentials_from_elements_at_0_K_eV": {"Sr": -1.41}, "in_equilibrium_with": ["N₂ gas at 1000 K and 1 bar", "solid SrF₂ from the Materials Project", "solid BN from the Materials Project"]}, "opposite_growth": {"chemical_potentials_from_elements_at_0_K_eV": {"Sr": 0.0}, "in_equilibrium_with": ["elemental Sr"], "adds_to_formation_energy_eV": 1.41}, "unpaired_electrons": {"-1": 1, "-2": 0}, "capture_of_a_carrier": {"charge_before": -1, "captures": "electron", "zero_phonon_line_eV": 2.48, "relaxation_energy_eV": 0.7, "mean_phonon_energy_meV": 51, "huang_rhys_factor": 13.8, "classical_barrier_to_nonradiative_capture_eV": 1.13, "emission_peak_if_radiative_eV": 1.78, "emission_width_at_300_K_eV": 0.51}}, "ground_state": {"method": "r²SCAN", "program": "our DFT code", "energy_above_hull_meV_per_atom": 0, "magnetic_order": "none"}, "notes_on_the_results": {"notes": ["Charges from +2 to −2 were calculated, in a supercell of 72 atoms whose images lie 9.9 Å apart. There, at one mean-value k-point, away from Γ, VASP relaxed 26 defect structures with PBEsol, and then, with r²SCAN, the best at each charge that the defect held. A relaxation stops, often at its first step in the second functional, once it is predicted to gain under 4 meV more in the first or 8 meV in the second, and that gain is counted. One that runs out of steps may have up to 50 meV left. The size correction (after Kumagai and Oba) uses a static permittivity of 9.4 to 10.4 by axis. Of two sites it is on the one that is lowest at a charge of −2, by 0.49 eV in PBEsol. Its other charges were started only there, and on another site its levels may differ.", "Aligned by the mean electrostatic potential, HSE06's valence-band top lies 0.49 eV below r²SCAN's, and its conduction-band bottom 0.20 eV above r²SCAN's, whose gap is 3.05 eV with the supercell's settings. Unless it is said below, a deep level stays put while those edges move, so its depth changes by that edge's shift.", "The level (0/−1) isn't given: a further hole may well be held like the one before it, but this method can't show how deeply. At the level (−1/−2) the hole is localised on and around one N (one with 1 B and 3 Sr neighbours). Its energy is taken from the orbital that it empties, in the distorted cell with that orbital filled, since r²SCAN would spread it out, and moves with the valence-band top from r²SCAN to HSE06.", "At a charge of −2, its 3 nearest F (at first 2.48 to 2.52 Å away) move about 0.3 Å outwards, its 3 nearest N (at first 2.54 to 2.76 Å away) move by 0.2 to 0.7 Å outwards, and its 2 nearest B (at first 2.92 Å away) move about 0.05 Å outwards. At a charge of +2, one N atom nearby moves 1.9 Å towards the site, and then has 1 B at 1.42 Å and 2 N at 1.46 Å, while one other N atom moves 1.5 Å towards the site. At a charge of −1 the defect has the localised hole. 43% of its orbital is on one N, with 42% on another N nearby. The first N's bond to B, of 1.34 Å, shortens by 0.01 Å, and its 3 bonds to Sr, of 2.55 Å, lengthen by 0.08 Å.", "At a charge of 0 it or the atoms near it can rearrange, but the best such structure that was found misses being stable by 0.62 eV where it comes nearest: one N atom nearby moves 1.1 Å towards the site, and then has 1 B at 1.37 Å and 1 N at 1.45 Å, while 3 other N atoms move 0.6 to 1.1 Å towards the site.", "At a charge of −1 the defect can capture an electron from the conduction-band bottom, which frees 2.48 eV. The atoms then move, by 2.6 amu^½ Å in mass-weighted distance, and give 0.70 eV to phonons, so the emission peaks at 1.78 eV. Of that relaxation, 0.32 eV is the correction for the cell's size, mostly for the ions' polarisation beyond it. The motion and its forces are only those within the cell. By the forces that set off that motion, the phonons' mean energy is 51 meV, and so the Huang–Rhys factor is 14. That makes the band 0.45 eV wide at half its height in the cold, and 0.51 eV at 300 K. The two states' parabolas cross 1.1 eV up, which is the classical barrier to capture without light. Any error in HSE06's gap passes into these energies. Stiff modes rule the phonons' mean energy, so the Huang–Rhys factor is a lower bound. In our tests in GaN, this method's emission peaks were 0.15 to 0.9 eV too low.", "These further numbers aren't settled. By r²SCAN's own states, at +2, +1, 0, −1 and −2, without the trapped one, the metastable (0/−1) lies 0.41 eV above the valence-band top, and (+1/−2) lies 0.46 eV above the valence-band top. A carrier in a wide orbital is counted from its band edge there, and moves with it from r²SCAN to HSE06. The energy of so spread a hole depends on the cell. At its one k-point, the perfect crystal's highest filled level lies 0.16 eV below the valence-band top.", "By this method a hole also traps itself in the perfect crystal, by 0.23 eV, so no more than the rest of its depth binds it to the defect. Whether a charge more positive than 0 is stable isn't known, since that turns on an energy that this method can't give.", "These numbers aren't settled, and are only for information. With the Fermi level at the valence-band top, the formation energy came out at 5.57 eV at a charge of +1 and 5.53 eV or less at 0. A bound isn't a run's energy, but that of the next charge with a weakly bound carrier added.", "F₂ and N₂ are taken as no richer than at 1000 K and 1 bar, and all else is at 0 K. With the Fermi level less than 0.26 eV below the conduction-band bottom its energy is below zero, so it would form until it had pushed the Fermi level back.", "Only the nearest neighbours are listed, so longer bonds may be left out. HSE06 often makes so wide a gap too narrow, by a few tenths of an eV or, in the widest, by over 2 eV, so levels may lie further from one edge or both than is given, and one just inside the true gap may be missed. The edges' error also passes into the formation energies of charged states, and of those with a shallow or localised carrier."]}, "run_times": {"this_property": ["Our DFT code, r²SCAN single point (24 atoms, 24 k-points): 14 s on 4 vCPUs (AMD EPYC).", "Our DFT code, HSE06 single point (24 atoms, 12 k-points): 58 s on 16 vCPUs (AMD EPYC).", "Our DFT code, r²SCAN single point with band energies (24 atoms, 48 k-points, bands at 4 k-points): 24 s on 4 vCPUs (AMD EPYC).", "Our DFT code, r²SCAN DFPT Γ-point phonons, permittivity and Born charges with their ground state (24 atoms, 24 k-points, further k-points of its own for the field's response): 51 s on 16 vCPUs (AMD EPYC).", "pydefect, finite-size charge corrections, 31 runs: 2 to 6 s each on 4 vCPUs, summing to 82 s.", "Its runs, timed or not, include those on the perfect crystal, and any on an element, but not those behind its hull of competing phases."]}}